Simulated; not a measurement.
{"formula": "BaMnSiSe4", "space_group": "P2_1/m", "property": "relaxed structure and formation energy", "method": {"name": "r²SCAN+rVV10", "program": "dft"}, "notes": ["A learned potential took the relaxation's first steps, and DFT finished it. No distortion of lower symmetry was looked for, except any that an order of spins or orbitals brings, so the crystal may be unstable against one.", "The hull is built from a list of measured and predicted phases of these elements, in the same method. Most of those were relaxed by a learned potential and then loosely by DFT, which in a few left the potential's cell as it was.", "In our tests the cohesive energies of 22 transition metals missed by 0.4 eV per atom on average, and a compound carries its elements' errors in proportion.", "A label such as Se1 counts that element's sites, in the structure's order.", "Our list of phases has no other structure of this formula, so none was compared.", "Its gap is called direct or indirect in the zone of the magnetic cell, which is twice as large as the crystal's primitive cell and folds its bands.", "Without a U, the gap in r²SCAN+rVV10 of a compound with moments on an open d shell can be several times too narrow.", "r²SCAN+rVV10 can choose the wrong magnetic order, or give one to a crystal that really has none."], "structure": {"cell": {"a": 6.25, "b": 7.084, "c": 8.663, "beta": 105.61}, "sites": [["Ba", "2e", 0.2371, 0.25, 0.0638], ["Mn", "2e", 0.1671, 0.25, 0.5134], ["Si", "2e", 0.7814, 0.25, 0.6826], ["Se", "2e", 0.5327, 0.25, 0.4423], ["Se", "2e", 0.6613, 0.25, 0.9049], ["Se", "4f", 0.034, 0.0071, 0.7115]], "relaxed_in": "r²SCAN+rVV10", "before_relaxation": {"source": "a calculated one from the Alexandria database", "space_group": "P2_1/m", "cell": {"a": 6.356, "b": 7.206, "c": 8.758, "beta": 104.93}, "sites": [["Ba", "2e", 0.2337, 0.25, 0.0606], ["Mn", "2e", 0.1581, 0.25, 0.5098], ["Si", "2e", 0.7765, 0.25, 0.6833], ["Se", "2e", 0.5229, 0.25, 0.4489], ["Se", "2e", 0.6706, 0.25, 0.9124], ["Se", "4f", 0.0286, 0.0098, 0.7081]]}}, "values": {"formation_energy_eV_per_atom": -1.164, "energy_above_hull_meV_per_atom": 69, "cohesive_energy_eV_per_atom": 4.21, "band_gap_eV": 1.74, "gap_is_direct": false, "least_direct_gap_eV": 1.86, "density_g_per_cm3": 4.82, "volume_Å3_per_atom": 26.39, "magnetic_order": "antiferromagnetic", "kind_of_order_is_decided_in_this_method": true, "net_moment_μB_per_formula_unit": 0.0, "dimensions_of_bonding": 3, "is_polar": false, "nearest_neighbours_Å": {"Si–Se": 2.24, "Mn–Se": 2.52, "Ba–Se": 3.3}, "neighbours": {"Ba": "9 Se at 3.30 to 3.60 Å", "Mn": "5 Se (1 at 2.52, 2 at 2.71 and 2 at 2.72 Å) [distorted MnSe₅ square pyramid]", "Si": "4 Se (1 at 2.24, 1 at 2.25 and 2 at 2.30 Å) [SiSe₄ tetrahedron, angles 97 to 119°]", "Se1": "1 Si at 2.24 Å, 1 Mn at 2.52 Å (Si–Se–Mn 103°) and 1 Ba at 3.30 Å", "Se2": "1 Si at 2.25 Å and 4 Ba (1 at 3.30, 1 at 3.49 and 2 at 3.60 Å)", "Se3": "1 Si at 2.30 Å, 2 Mn at 2.71 and 2.72 Å and 2 Ba at 3.43 and 3.44 Å"}, "shortest_distances_of_other_pairs_Å": {"Mn–Si": 3.14, "Ba–Si": 3.74}, "lowest_mixture_of_other_formulas": [{"formula": "Ba2SiSe4", "space_group": "P2_1/m", "share_of_atoms": 0.5, "formation_energy_eV_per_atom": -1.718, "structure_is_from": "the Materials Project"}, {"formula": "MnSe", "space_group": "P6_3/mmc", "share_of_atoms": 0.286, "formation_energy_eV_per_atom": -0.93, "structure_is_from": "the Materials Project"}, {"formula": "SiSe2", "space_group": "P2_1/c", "share_of_atoms": 0.214, "formation_energy_eV_per_atom": -0.504, "structure_is_by_analogy": true}], "energy_above_that_mixture_meV_per_atom": 69}, "notes_on_the_results": {"notes": ["Through its 9 Se, Ba shares faces with 2 Ba, 1 Mn and 1 Si, edges with 2 Ba, 1 Mn and 2 Si, and corners with 4 Ba, 4 Mn and 2 Si. Through its 5 Se, Mn shares a face with 1 Ba, edges with 1 Ba, 2 Mn and 1 Si, and corners with 4 Ba and 3 Si. Through its 4 Se, Si shares a face with 1 Ba, edges with 2 Ba and 1 Mn, and corners with 2 Ba and 3 Mn.", "The formation energy is relative to bcc Ba, antiferromagnetic δ-Mn (lower in r²SCAN+rVV10 than its usual form), diamond Si and trigonal Se.", "The SiSe₂ in the mixture lies 15 meV per atom below a measured form, which is in space group Ibam (COD 2107125)."], "on_the_method": {"known_error": "On compounds with a large volume per atom in our tests, it missed measured formation enthalpies by 0.06 eV per atom and volumes by 1.7% on average. Its competing phases and elements may have used any of our builds. Put on one zero, their energies agreed within 0.13 meV per atom in nine of ten, but about one magnetic run in fifty ended in another state."}}, "run_times": {"relaxation_and_ground_state": ["The learned potential PET-OMat, first guess at the structure, which DFT may not use (14 atoms): 7 s on 4 vCPUs (AMD EPYC).", "r²SCAN+rVV10 single point, 5 runs (14 atoms, spin-polarised): from 18 s (24 k-points) to 26 s (32 k-points, light settings) on 4 vCPUs, summing to 99 s.", "r²SCAN+rVV10 single point, 14 runs (spin-polarised): from 8 s (28 atoms, 12 k-points, light settings) to 33 s (28 atoms, 60 k-points) on 16 vCPUs (AMD EPYC), summing to 3.4 min.", "r²SCAN+rVV10 relaxation (14 atoms, 24 k-points, spin-polarised, 7 steps): 20 s on 16 vCPUs (AMD EPYC).", "r²SCAN+rVV10 single point with band energies, 2 runs (28 atoms, 60 k-points, spin-polarised): 47 s (bands at 14 k-points) and 81 s (bands at 69 k-points) on 16 vCPUs (AMD EPYC).", "Together these used 1.7 vCPU-hours."]}}